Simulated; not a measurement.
{"formula": "SnGeS2", "space_group": "Pmn2_1", "property": "piezoelectric response", "method": {"name": "r²SCAN+rVV10, from the Berry phases and stresses of strained cells, the Born charges and the vibrations at Γ, at 0 K, with the response to a field in r²SCAN", "program": "dft", "known_error": "In our tests of r²SCAN on three crystals like wurtzite, d₃₃ was 2 to 20% from the measured one, and a soft crystal's coefficients, or those whose electrons' and atoms' parts largely cancel, can be much further off."}, "notes": ["The coefficients are the independent ones of one domain, in Voigt's notation, with x along a and y in the plane of a and b. e is for a held strain, and d for a free crystal. Both change sign in the inverted crystal.", "The values leave out spin–orbit coupling."], "caution": "The crystal's structure or ground state is in some doubt; see the notes after the results.", "structure": {"cell": {"a": 3.787, "b": 10.806, "c": 4.441}, "sites": [["Sn", "2a", 0, 0.1382, 0], ["Ge", "2a", 0, 0.6217, 0.242], ["S", "2a", 0, 0.4054, 0.3924], ["S", "2a", 0, 0.8975, 0.8962]], "relaxed_in": "r²SCAN+rVV10", "starting_structure": "a calculated one from the Open Quantum Materials Database"}, "values": {"largest_longitudinal_e_C_per_m2": 0.75, "largest_longitudinal_d_pC_per_N": 21.4, "largest_shear_d_pC_per_N": 22.9, "size_of_hydrostatic_d_pC_per_N": 10.6, "largest_longitudinal_g_mV_m_per_N": 108, "largest_thickness_coupling_k2_percent": 4.6, "largest_shear_thickness_coupling_k2_percent": 3.7, "largest_clamped_film_e31f_C_per_m2": 0.35, "largest_harvesting_figure_GPa": 0.62, "e_C_per_m2": {"e15": 0.61, "e24": -0.11, "e31": 0.3, "e32": -0.08, "e33": 0.59}, "d_pC_per_N": {"d15": 15.7, "d24": -4.2, "d31": -3.5, "d32": -7.3, "d33": 21.4}, "elastic_constants_GPa": {"C11": 90.6, "C12": 17.2, "C13": 34.8, "C22": 49.5, "C23": 15.9, "C33": 38.8, "C44": 25.1, "C55": 38.6, "C66": 26.7}}, "ground_state": {"method": "r²SCAN+rVV10", "program": "dft", "energy_above_hull_meV_per_atom": 24, "magnetic_order": "none"}, "notes_on_the_results": {"notes": ["The longitudinal e is largest in size along (x, y, z) = (0.67, 0.00, 0.74), at +0.75 C/m². Of that, +0.16 comes from the electrons with the atoms held, and +0.59 from the atoms' shifts, to which the vibration at 188 cm⁻¹ (76% S and 15% Sn, by kinetic energy) gives +0.49.", "A plate's most nearly longitudinal thickness vibration has a coupling k² of up to 4.6%, with the plate's normal along c. Along it, the static permittivity with the cell held is 21.0, and the stiffness against stretching is 39 GPa. A shear thickness vibration's k² is up to 3.7%, with the normal along a. Its motion is along (x, y, z) = (0.00, 0.00, 1.00), with an e of 0.61 C/m² in size and a stiffness at zero field of 38.6 GPa. The static permittivity along that normal is 27.8.", "In a film that its substrate holds in the plane, the transverse coefficient e₃₁,f, which is the charge on its faces for a stretch in the plane, is up to 0.35 C/m² in size, with the film's normal along (x, y, z) = (0.00, 0.82, 0.57). With that normal, e₃₁,f is +0.35 C/m² for a stretch along (x, y, z) = (0.00, −0.57, 0.82), against +0.09 for one across that. Of the +0.35, +0.09 comes from the electrons with the atoms held, and +0.26 from the atoms' shifts, to which the vibration at 234 cm⁻¹ (88% S, by kinetic energy) gives +0.29. The harvesting figure e₃₁,f²/ε is up to 0.62 GPa, with the normal along (x, y, z) = (0.00, 0.82, 0.57), where the film's relative permittivity is 22.9.", "In size, the largest longitudinal d is 21.4 pC/N, along c. The largest voltage coefficient g of a plate with electrodes on its faces, which is d over the free crystal's permittivity, both along its normal, is 108 mV m/N, along c. The largest shear coefficient of any cut is 22.9 pC/N in size, with the field along (x, y, z) = (0.00, 0.56, 0.83), and the shear in a plane that contains the field. The hydrostatic coefficient, which is the polarisation that an equal pressure on all sides gives, is 10.6 pC/N in size. For a field along the polar axis, in whichever sense gives the larger result, the least of the three principal strain coefficients is −7.3 pC/N.", "The remaining notes are on the crystal's structure and ground state.", "At its size, the gap in r²SCAN+rVV10 is typically 20 to 40% too narrow, by our tests, and can be under half the real one."]}, "run_times": {"this_property": ["r²SCAN+rVV10 finite-difference Γ-point phonons with their ground state (8 atoms, 120 k-points): 1.7 min on 16 vCPUs (Intel Xeon).", "r²SCAN DFPT permittivity and Born charges with their ground state (8 atoms, 120 k-points, 576-point k-mesh for the density and further k-points of its own for the field's response): 74 s on 16 vCPUs (Intel Xeon).", "r²SCAN+rVV10 single point with Berry-phase polarisation, 7 runs (8 atoms, 216 k-points): 25 to 40 s each on 4 vCPUs (Intel Xeon), summing to 3.8 min.", "Together these used 62 vCPU-minutes."]}}